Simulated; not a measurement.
{"formula": "BeO", "space_group": "P6_3mc", "property": "band gap", "method": {"name": "HSE06, without phonons or spin–orbit coupling, but for the values that name the coupling", "program": "dft", "known_error": "In our tests on four oxides of alkali or alkaline-earth metals to which it gave over 4 eV, HSE06 was 1.0 to 1.7 eV narrower than the measured band gap."}, "notes": ["In hindsight, the tests on four oxides probably overstate HSE06's error by about a fifth, since for Li₂O and CaO they set its indirect gap against a measured one that is probably direct. With its direct gaps for those two, HSE06 is about 0.8 to 1.35 eV too narrow."], "structure": {"cell": {"a": 2.69, "c": 4.37}, "sites": [["Be", "2b", "1/3", "2/3", 0], ["O", "2b", "1/3", "2/3", 0.3777]], "relaxed_in": "r²SCAN", "starting_structure": "a measured one from the Crystallography Open Database"}, "values": {"band_gap_eV": 9.58, "gap_type": "direct", "valence_top_at": "Γ", "conduction_bottom_at": "Γ", "least_direct_gap_eV": 9.58, "band_gap_with_spin_orbit_eV": 9.58}, "measured": ["The measured band gap is 10.6 eV, at an unstated temperature, taken here to be of the form with space group P6_3mc (quoted by McLeod et al., arXiv:0908.1581, 2009).", "A measured gap includes the effects of vibrations and of spin–orbit coupling, which usually narrow it, and an optical one is lower again by the exciton's binding. Where the gap is indirect, a value that isn't said to be direct or indirect may be the lowest direct gap.", "Measured: band gap 10.6 eV.", "Measured: band gap 10.6 eV (wurtzite).", "Measured: band gap 10.4 eV."], "ground_state": {"method": "r²SCAN", "program": "dft", "energy_above_hull_meV_per_atom": 0, "band_gap_eV": 8.55, "magnetic_order": "none"}, "notes_on_the_results": {"notes": ["Spin–orbit coupling doesn't change the gap in r²SCAN on this structure, and so is taken not to change HSE06's."]}, "run_times": {"this_property": ["HSE06 single point (4 atoms, 245 k-points): 2 s on 16 vCPUs (Intel Xeon).", "r²SCAN+SOC single point with band energies (4 atoms, 486 k-points, with a search for the band edges): 5 s on 4 vCPUs (Intel Xeon).", "Together these used 52 vCPU-seconds.", "Of these, the runs added for a study of the band edges with spin–orbit coupling used 20 vCPU-seconds."]}}